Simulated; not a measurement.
{"formula": "Na10Be4Si4O17", "space_group": "P-43m", "property": "elastic stiffness", "method": {"name": "r²SCAN, from the stresses under strains of about 1% with the atoms relaxed, at 0 K", "program": "dft", "known_error": "In our tests of r²SCAN on semiconductors and insulators without moments, the bulk modulus was typically 6% from the measured one (167 crystals), and the shear modulus 4%, mostly too high (57)."}, "notes": ["The constants are the independent ones, in Voigt's notation.", "The first three moduli are a polycrystal's, as Hill's means of Reuss's and Voigt's bounds, and they give the sound speeds and the Debye temperature. The hydrostatic bulk modulus is a single crystal's, in the limit of zero pressure. The minimum conductivity is Cahill's estimate of what vibrations alone would carry in the same solid fully disordered, at high temperature, and isn't the crystal's.", "An elastically stable crystal can still have unstable vibrations.", "The remaining notes are on the crystal's structure and ground state.", "The gap in r²SCAN is typically 20 to 30% too narrow, by our tests."], "structure": {"cell": {"a": 7.254}, "sites": [["Na", "3c", 0, 0.5, 0.5], ["Na", "3d", 0.5, 0, 0], ["Na", "4e", 0.3403, 0.3403, 0.3403], ["Be", "4e", 0.1331, 0.1331, 0.1331], ["Si", "4e", 0.7794, 0.7794, 0.7794], ["O", "1a", 0, 0, 0], ["O", "4e", 0.6526, 0.6526, 0.6526], ["O", "12i", 0.2612, 0.2612, 0.0001]], "relaxed_in": "r²SCAN", "starting_structure": "a calculated one from the Materials Project"}, "values": {"bulk_modulus_GPa": 75.9, "shear_modulus_GPa": 39.3, "young_modulus_GPa": 101, "poisson_ratio": 0.28, "elastically_stable": true, "elastic_constants_GPa": {"C11": 135, "C12": 46.1, "C44": 36.1}, "density_g_per_cm3": 2.83, "hydrostatic_bulk_modulus_GPa": 75.9, "bulk_modulus_bounds_GPa": [75.9, 75.9], "shear_modulus_bounds_GPa": [39.0, 39.5], "universal_anisotropy_index": 0.06, "bulk_over_shear_modulus": 1.93, "young_moduli_along_x_y_z_GPa": [112, 112, 112], "linear_compressibilities_along_x_y_z_per_TPa": [4.39, 4.39, 4.39], "longitudinal_sound_speed_km_per_s": 6.73, "transverse_sound_speed_km_per_s": 3.73, "mean_sound_speed_km_per_s": 4.15, "debye_temperature_K": 557, "minimum_lattice_thermal_conductivity_W_per_m_K": 1.6}, "ground_state": {"method": "r²SCAN", "program": "dft", "energy_above_hull_meV_per_atom": 3, "magnetic_order": "none"}, "run_times": {"this_property": ["r²SCAN relaxation in a fixed cell for the elastic constants, 3 runs (35 atoms, 54 k-points): from 11 s (4 steps) to 33 s (5 steps) on 16 vCPUs (AMD EPYC), summing to 73 s."]}}